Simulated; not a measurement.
{"formula": "C9H14N4O3", "space_group": "Pc", "property": "electric field gradients and quadrupole couplings", "method": {"name": "r²SCAN+rVV10", "program": "dft", "known_error": "In our tests on 74 crystals, 83 quadrupole couplings of various elements lay typically 10% from the measured ones, and within 25% four times in five, though small ones can be far off."}, "notes": ["The gradients are for atoms at rest. Vzz is the tensor's principal value of largest size. A coupling is the size of eQVzz/h, for the isotope's tabulated quadrupole moment Q (Stone, IAEA, INDC(NDS)-0833, 2021). A site's number counts its element's sites in the structure's order.", "Our tests had no ²H, and no ¹⁴N in a molecule. Where water or a CH₃, NH₃ or NH₄ group turns, a measured coupling is an average, and can be far smaller.", "The remaining notes are on the crystal's structure and ground state.", "In a crystal of molecules, the gap in r²SCAN+rVV10 was typically 35 to 45% narrower than by G₀W₀ in our tests."], "caution": "Some of these results are doubtful; see the notes after them.", "values": {"sites": {"C1": {"Vzz_1e21_V_per_m2": 3.7, "asymmetry": 0.33}, "C2": {"Vzz_1e21_V_per_m2": 3.98, "asymmetry": 0.09}, "C3": {"Vzz_1e21_V_per_m2": 3.61, "asymmetry": 0.26}, "C4": {"Vzz_1e21_V_per_m2": -1.75, "asymmetry": 0.36}, "C5": {"Vzz_1e21_V_per_m2": 3.68, "asymmetry": 0.47}, "C6": {"Vzz_1e21_V_per_m2": 3.66, "asymmetry": 0.31}, "C7": {"Vzz_1e21_V_per_m2": 3.27, "asymmetry": 0.28}, "C8": {"Vzz_1e21_V_per_m2": -2.32, "asymmetry": 0.54}, "C9": {"Vzz_1e21_V_per_m2": -2.9, "asymmetry": 0.14}, "H1": {"Vzz_1e21_V_per_m2": 2.46, "asymmetry": 0.08, "isotope": "2H", "quadrupole_coupling_size_MHz": 0.17, "highest_NQR_line_MHz": 0.131}, "H2": {"Vzz_1e21_V_per_m2": 2.72, "asymmetry": 0.07, "isotope": "2H", "quadrupole_coupling_size_MHz": 0.188, "highest_NQR_line_MHz": 0.144}, "H3": {"Vzz_1e21_V_per_m2": 2.6, "asymmetry": 0.07, "isotope": "2H", "quadrupole_coupling_size_MHz": 0.18, "highest_NQR_line_MHz": 0.138}, "H4": {"Vzz_1e21_V_per_m2": 2.77, "asymmetry": 0.06, "isotope": "2H", "quadrupole_coupling_size_MHz": 0.191, "highest_NQR_line_MHz": 0.146}, "H5": {"Vzz_1e21_V_per_m2": 2.64, "asymmetry": 0.06, "isotope": "2H", "quadrupole_coupling_size_MHz": 0.182, "highest_NQR_line_MHz": 0.139}, "H6": {"Vzz_1e21_V_per_m2": 2.7, "asymmetry": 0.08, "isotope": "2H", "quadrupole_coupling_size_MHz": 0.186, "highest_NQR_line_MHz": 0.143}, "H7": {"Vzz_1e21_V_per_m2": 2.54, "asymmetry": 0.07, "isotope": "2H", "quadrupole_coupling_size_MHz": 0.176, "highest_NQR_line_MHz": 0.135}, "H8": {"Vzz_1e21_V_per_m2": 2.64, "asymmetry": 0.06, "isotope": "2H", "quadrupole_coupling_size_MHz": 0.182, "highest_NQR_line_MHz": 0.14}, "H9": {"Vzz_1e21_V_per_m2": 2.77, "asymmetry": 0.08, "isotope": "2H", "quadrupole_coupling_size_MHz": 0.192, "highest_NQR_line_MHz": 0.147}, "H10": {"Vzz_1e21_V_per_m2": 2.83, "asymmetry": 0.07, "isotope": "2H", "quadrupole_coupling_size_MHz": 0.196, "highest_NQR_line_MHz": 0.15}, "H11": {"Vzz_1e21_V_per_m2": 2.66, "asymmetry": 0.07, "isotope": "2H", "quadrupole_coupling_size_MHz": 0.184, "highest_NQR_line_MHz": 0.141}, "H12": {"Vzz_1e21_V_per_m2": 2.67, "asymmetry": 0.07, "isotope": "2H", "quadrupole_coupling_size_MHz": 0.184, "highest_NQR_line_MHz": 0.142}, "H13": {"Vzz_1e21_V_per_m2": 2.64, "asymmetry": 0.06, "isotope": "2H", "quadrupole_coupling_size_MHz": 0.183, "highest_NQR_line_MHz": 0.14}, "H14": {"Vzz_1e21_V_per_m2": 2.68, "asymmetry": 0.07, "isotope": "2H", "quadrupole_coupling_size_MHz": 0.186, "highest_NQR_line_MHz": 0.142}, "O1": {"Vzz_1e21_V_per_m2": -18.8, "asymmetry": 0.87, "isotope": "17O", "quadrupole_coupling_size_MHz": 11.6, "highest_NQR_line_MHz": 3.14}, "O2": {"Vzz_1e21_V_per_m2": -19.0, "asymmetry": 0.91, "isotope": "17O", "quadrupole_coupling_size_MHz": 11.7, "highest_NQR_line_MHz": 3.15}, "O3": {"Vzz_1e21_V_per_m2": -14.4, "asymmetry": 0.3, "isotope": "17O", "quadrupole_coupling_size_MHz": 8.89, "highest_NQR_line_MHz": 2.62}, "N1": {"Vzz_1e21_V_per_m2": -5.53, "asymmetry": 0.53, "Vzz_axis": "at 88° to its shortest bond (to C)", "isotope": "14N", "quadrupole_coupling_size_MHz": 2.73, "highest_NQR_line_MHz": 2.41}, "N2": {"Vzz_1e21_V_per_m2": -8.59, "asymmetry": 0.91, "Vzz_axis": "at 44° to its shortest bond (to N)", "isotope": "14N", "quadrupole_coupling_size_MHz": 4.24, "highest_NQR_line_MHz": 4.15}, "N3": {"Vzz_1e21_V_per_m2": -9.64, "asymmetry": 0.11, "Vzz_axis": "at 66° to its shortest bond (to N)", "isotope": "14N", "quadrupole_coupling_size_MHz": 4.76, "highest_NQR_line_MHz": 3.7}, "N4": {"Vzz_1e21_V_per_m2": -8.59, "asymmetry": 0.16, "Vzz_axis": "at 81° to its shortest bond (to C)", "isotope": "14N", "quadrupole_coupling_size_MHz": 4.24, "highest_NQR_line_MHz": 3.36}}}, "structure": {"cell": {"a": 4.536, "b": 13.886, "c": 9.033, "beta": 116.66}, "sites": [["C", "2a", 0, 0.0027, 0], ["C", "2a", 0.0748, 0.366, 0.3294], ["C", "2a", 0.0851, 0.2022, 0.0573], ["C", "2a", 0.2274, 0.4429, 0.7306], ["C", "2a", 0.2666, 0.4597, 0.1726], ["C", "2a", 0.2933, 0.1268, 0.1806], ["C", "2a", 0.7804, 0.0732, 0.8682], ["C", "2a", 0.8745, 0.2172, 0.7508], ["C", "2a", 0.9587, 0.3829, 0.6737], ["H", "2a", 0.0402, 0.4401, 0.0621], ["H", "2a", 0.1542, 0.3086, 0.4217], ["H", "2a", 0.2145, 0.0158, 0.4795], ["H", "2a", 0.2282, 0.2671, 0.0717], ["H", "2a", 0.37, 0.1532, 0.3064], ["H", "2a", 0.4714, 0.4603, 0.1402], ["H", "2a", 0.5143, 0.1105, 0.164], ["H", "2a", 0.5521, 0.0865, 0.8785], ["H", "2a", 0.7167, 0.0446, 0.7456], ["H", "2a", 0.7153, 0.3881, 0.5713], ["H", "2a", 0.8617, 0.3417, 0.2168], ["H", "2a", 0.8641, 0.0631, 0.4945], ["H", "2a", 0.8716, 0.2192, 0.0785], ["H", "2a", 0.9995, 0.4289, 0.3773], ["O", "2a", 0.1083, 0.041, 0.1625], ["O", "2a", 0.3467, 0.3877, 0.2972], ["O", "2a", 0.6654, 0.1975, 0.6115], ["N", "2a", 0.0643, 0.304, 0.7713], ["N", "2a", 0.3863, 0.3136, 0.8826], ["N", "2a", 0.4828, 0.3971, 0.8574], ["N", "2a", 0.9569, 0.1642, 0.8881]], "relaxed_in": "r²SCAN+rVV10", "starting_structure": "a measured one from the Crystallography Open Database"}, "ground_state": {"method": "r²SCAN+rVV10", "program": "dft", "energy_above_hull_meV_per_atom": 274, "magnetic_order": "none"}, "notes_on_the_results": {"notes": ["By Löwdin's projections, N2's p orbital along the axis of Vzz holds 1.45 electrons, and the two across it 1.07 each on average; N3's p orbital along the axis of Vzz holds 1.55 electrons, and the two across it 1.09 each on average; N4's p orbital along the axis of Vzz holds 1.58 electrons, and the two across it 1.18 each on average. These counts move charge from anions to cations, so they compare only between sites with like neighbours, and to about 0.03 electron. In our tests such counts followed large changes of a gradient, but not always those of about 10%.", "Where the asymmetry is near 1, Vzz's sign and axis say little.", "The remaining notes are on the crystal's structure and ground state.", "Its volume ends 6% smaller than in the measured structure from which it began. The calculation leaves out thermal and zero-point expansion."]}, "run_times": {"this_property": ["r²SCAN+rVV10 single point with electric field gradients (60 atoms, 84 k-points): 29 s on 16 vCPUs (AMD EPYC).", "r²SCAN+rVV10 single point (60 atoms, 84 k-points): 47 s on 16 vCPUs (AMD EPYC).", "Together these used 20 vCPU-minutes."]}}